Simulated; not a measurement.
{"material": "amorphous C₅₈H₄₂ at 2.461 g/cm³", "nominal_atomic_percent": {"C": 58.0, "H": 42.0}, "how_its_cells_were_made": "Learned potentials (NEPs) cooled 6 melts of about 143 atoms (starting temperature 4000 K) at 8.8 K/ps, at the stated density. Of several coolings of each, the amorphous one of lowest energy was annealed by the learned potential PET-MAD. The amorphous ones were 5 from NEP89. VASP, in r²SCAN+rVV10 without spin, then relaxed each glass's atoms at 0 K. Springs hindered gas molecules from forming while it was hot. The density is an input. So fast a quench leaves far more dangling bonds than a real film has, and the composition may really crystallise or unmix.", "remarks": ["Some of these results are doubtful; see the notes after them."], "cell": "Number 5 of 5. One cell's values scatter about the glass's.", "atoms_in_the_cell": {"C": 83, "H": 60}, "structure": {"method": "A learned potential's quench, last relaxed in r²SCAN+rVV10 by our DFT code.", "cubic_cell_side_angstrom": 8.936, "positions_angstrom": {"C": [[2.49, 7.71, 1.02], [1.98, 2.91, 7.96], [7.5, 6.08, 0.62], [6.47, 2.33, 3.64], [4.57, 0.17, 6.12], [1.88, 2.18, 1.43], [0.09, 8.29, 1.9], [8.11, 8.59, 8.37], [3.86, 7.96, 6.72], [4.17, 0.88, 4.82], [5.63, 4.73, 6.27], [6.02, 0.25, 6.26], [3.33, 3.76, 3.56], [3.08, 5.68, 2.12], [1.03, 4.54, 5.91], [1.92, 1.64, 3.84], [8.63, 0.38, 5.99], [2.85, 7.21, 5.93], [5.39, 6.76, 4.77], [8.89, 7.03, 6.63], [3.9, 8.14, 1.0], [8.9, 6.45, 0.18], [0.5, 6.02, 2.51], [4.9, 7.05, 7.33], [3.49, 0.46, 7.22], [2.52, 2.1, 0.04], [2.46, 2.61, 6.58], [3.4, 1.13, 8.66], [4.22, 0.66, 0.89], [1.22, 3.98, 8.29], [2.44, 6.23, 0.93], [4.42, 4.12, 6.91], [6.68, 4.91, 4.0], [7.3, 3.27, 8.09], [2.38, 1.11, 6.37], [0.95, 5.76, 1.08], [1.69, 3.62, 1.84], [0.47, 1.67, 1.28], [2.64, 0.84, 4.89], [4.75, 7.47, 1.94], [1.96, 3.15, 4.12], [3.03, 6.96, 4.47], [6.62, 6.39, 4.04], [8.55, 8.33, 6.96], [4.59, 6.11, 8.46], [8.36, 1.79, 6.31], [6.34, 0.89, 3.32], [3.02, 4.21, 2.16], [0.16, 7.93, 0.42], [0.53, 5.41, 4.89], [0.07, 0.06, 4.69], [7.7, 1.04, 8.55], [3.16, 5.71, 8.68], [5.56, 4.29, 4.81], [0.18, 6.69, 5.28], [4.81, 0.6, 3.38], [2.55, 1.34, 2.49], [4.59, 2.23, 5.22], [6.91, 4.33, 7.02], [5.57, 0.83, 0.23], [0.8, 4.9, 7.29], [0.91, 4.31, 0.78], [6.77, 2.97, 0.59], [3.99, 2.81, 6.42], [4.22, 6.17, 4.07], [4.4, 6.2, 2.55], [5.48, 3.59, 0.88], [4.1, 4.73, 4.42], [0.96, 3.73, 3.16], [0.25, 7.36, 2.87], [1.75, 3.43, 5.56], [5.63, 6.29, 6.2], [0.38, 1.13, 3.73], [1.57, 8.21, 8.91], [0.18, 7.7, 4.28], [6.81, 1.44, 0.76], [0.63, 5.11, 3.51], [7.19, 0.72, 2.06], [5.63, 2.85, 4.69], [0.21, 6.09, 7.65], [4.04, 1.3, 2.27], [8.79, 0.76, 2.3], [7.77, 1.97, 7.62]], "H": [[6.33, 1.22, 5.96], [4.23, 7.87, 0.02], [6.77, 6.34, 8.81], [6.82, 0.27, 4.07], [7.49, 2.63, 3.81], [3.03, 7.83, 3.84], [4.68, 3.06, 0.4], [3.17, 4.64, 8.78], [4.45, 2.28, 2.17], [0.43, 1.21, 0.33], [3.68, 3.8, 1.44], [7.45, 3.4, 1.32], [8.78, 2.52, 1.17], [2.71, 6.22, 6.34], [5.49, 4.62, 0.59], [7.67, 4.18, 6.26], [5.06, 6.42, 0.42], [7.23, 5.24, 7.48], [6.52, 8.46, 5.64], [7.6, 4.54, 4.43], [4.67, 8.43, 3.12], [2.09, 7.9, 2.0], [3.52, 4.74, 5.32], [5.17, 5.26, 8.21], [7.39, 5.04, 0.83], [3.96, 2.92, 3.51], [5.26, 7.81, 4.74], [1.44, 0.73, 6.7], [8.77, 1.97, 4.08], [8.81, 4.07, 0.96], [5.79, 7.67, 1.8], [8.25, 3.75, 8.3], [7.69, 2.24, 5.58], [6.71, 4.56, 2.97], [2.14, 6.42, 4.24], [7.43, 6.78, 4.61], [7.27, 6.61, 1.53], [6.67, 6.55, 6.36], [5.29, 3.64, 1.94], [4.42, 2.16, 7.17], [0.02, 3.21, 3.11], [4.58, 3.91, 7.94], [5.67, 7.67, 7.73], [7.22, 7.99, 8.5], [2.29, 8.79, 4.71], [5.42, 1.36, 8.24], [5.22, 5.52, 2.33], [5.84, 8.76, 8.89], [1.9, 7.69, 6.07], [0.32, 2.39, 6.19], [3.58, 4.79, 6.88], [2.23, 0.34, 2.32], [2.43, 6.01, 2.88], [6.37, 0.1, 7.24], [6.71, 6.86, 3.07], [6.23, 2.84, 2.73], [1.65, 0.3, 8.67], [7.05, 8.62, 1.75], [1.76, 7.68, 7.99], [2.6, 5.92, 7.8]]}}, "density": {"method": "It's an input.", "g_per_cm3": 2.46}, "pressure": {"method": "The static pressure at that density, in r²SCAN+rVV10 by our DFT code.", "known_error": "It was within 1.5 GPa of VASP's in 19 films. It depends on the quench, and isn't a prediction of a deposited film's stress.", "caution": "Some of these results are doubtful; see the notes after them.", "gpa": 28.6, "notes_on_the_results": {"caution": ["At this density the quenched network is strongly compressed, so the values below aren't those of a film that is free of stress."]}}, "thermal_conductivity": {"method": "Calculated by the harmonic theory of Allen and Feldman, in r²SCAN+rVV10 without spin, by our plane-wave PAW DFT code. That relaxed the cell's atoms again at its volume, to 0.003 eV/Å, and found its force constants by perturbation theory, at 500 eV and the k-point (¼, ¼, ¼). They were interpolated to 4×4×4 wavevectors. The long-ranged forces of the Born charges are left out in this cell, where the filled and empty levels at that k-point, which may be a defect's, lie within 0.5 eV, and the levels there are smeared by 0.05 eV. A mode's diffusivity sums its couplings to the others by the heat flux, and we gave that sum's delta function a Gaussian's standard deviation of 2.7 meV, which is four spacings of the lower half of the modes. The modes have Bose–Einstein statistics, and the structure is frozen at every temperature. Anharmonicity, the long free paths of sound waves, any electrons' heat and a film's interfaces are left out.", "known_error": "It failed its check, and can read far too low. For 17 films of silicon nitride, silicon and carbon at room temperature, it gave a median 0.7 of the measured value, and 0.4 to 1.0 for eight in ten. It told them apart no better than one constant does. Hydrogenated silicon came out at a third of the measured value, and a bulk diamond-like carbon at under a tenth. Three carbon films read 0.8 to 1.5 at room temperature, and 0.4 to 0.9 at 100 K.", "cautions": ["Some of these results are doubtful; see the notes after them."], "at_300_k_w_per_m_k": 1.7, "along_x_y_and_z_at_300_k_w_per_m_k": [1.15, 1.73, 2.23], "by_temperature_w_per_m_k": {"100 K": 0.425, "150 K": 0.772, "200 K": 1.12, "250 K": 1.43, "300 K": 1.7, "400 K": 2.13, "500 K": 2.43, "600 K": 2.64}, "notes_on_the_results": {"cautions": ["In this cell, halving or doubling the Gaussian changes the value at 100 K by 29%."]}}, "notes_on_the_results": {"remarks": ["1 of the 6 melts ended with crystallites or stacked layers, and is left out."]}, "run_times": ["r²SCAN+rVV10 relaxation, perturbation theory and Allen–Feldman sums in our DFT code (143 atoms): 428 s on 16 vCPUs (AMD EPYC)."]}